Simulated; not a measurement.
{"formula": "RbZnPuF6", "space_group": "Imma", "property": "magnetic ordering temperature, exchange couplings and magnons", "method": {"name": "r²SCAN+U (U = 1 eV on Pu) fit to collinear orders' energies, with a classical Monte Carlo", "program": "The DFT code and UppASD 6.0.2", "known_error": "Our tests had too few crystals with such spins to give its error."}, "notes": ["These values belong to the calculated collinear order, which may well not be the real one, and another order would have others.", "The couplings are from the energies of collinear orders, with the relaxed crystal held. 14 runs were made, in cells of up to 36 atoms. The k-meshes have 18 to 27 points.", "The Curie–Weiss temperature is much rougher than an ordering temperature, and can have the wrong sign where couplings compete.", "With the same couplings, quantum spins S would have mean-field and Curie–Weiss temperatures (S + 1)/S times as large as these classical ones.", "With a U the couplings and magnons may still be too strong. Classical spins order too low, which can hide that in the temperature.", "The remaining notes are on the crystal's structure and ground state.", "With spin–orbit coupling a gap in r²SCAN+U is usually too narrow, so it needn't be nearer the real one than the gap without.", "r²SCAN+U can choose the wrong magnetic order, or give one to a crystal that really has none."], "caution": "Some of these results are doubtful; see the notes after them.", "values": {"curie_temperature_K": null}, "structure": {"cell": {"a": 7.353, "b": 7.805, "c": 10.229}, "sites": [["Rb", "4e", 0, 0.25, 0.5822], ["Zn", "4c", 0.25, 0.25, 0.25], ["Pu", "4a", 0, 0, 0], ["F", "4e", 0, 0.25, 0.1599], ["F", "4e", 0, 0.25, 0.8783], ["F", "16j", 0.2254, 0.0639, 0.3842]], "relaxed_in": "r²SCAN+U (U = 1 eV on Pu)", "starting_structure": "a calculated one from the Alexandria database"}, "ground_state": {"method": "r²SCAN+U", "program": "dft", "energy_above_hull_meV_per_atom": 85, "magnetic_order": "ferromagnetic", "kind_of_order_is_decided_in_this_method": false}, "notes_on_the_results": {"notes": ["Because of the f moments of Pu, none of the figures below is given as a value.", "They are fitted to E = −Σ J e·e over pairs of unit vectors, so a positive J favours parallel spins. There are 6 couplings, out to 7.8 Å, which take in those of longer bonds. The fit misses the energies by 0.00 meV per spin, where those energies span 0.59 meV per spin. The spins are Pu 5.0 μB, by the orders' net moments. Spin–orbit coupling is left out, and the functional describes the f moments of Pu badly, so what follows may be far from the truth.", "The chief couplings in meV, each with the first atom's number of such neighbours: Pu–Pu +0.29 (2 at 3.90 Å), 0.00 (4 at 6.30 Å), 0.00 (2 at 7.35 Å), 0.00 (8 at 7.41 Å), 0.00 (2 at 7.81 Å).", "All of one atom's couplings add up to: Pu +0.59 meV.", "This order isn't quite stable in the model, but cooling it in UppASD finds nothing that is lower by a thousandth of its energy.", "In a classical Monte Carlo (UppASD) it orders at 0.34 K, against 2.3 K in mean field. Its couplings of over a twentieth of the strongest join the spins only into chains. The Monte Carlo's figure then rests on what little holds the order together, and on the shape of the sample that was simulated, so it isn't given as a value. Whether and where the real crystal orders would also depend on quantum fluctuations and on the anisotropy, which is left out. The Curie–Weiss temperature is +2.3 K for these classical spins.", "Magnons, by UppASD's linear spin-wave theory without anisotropy: their band is 0.47 meV wide, and some spins twist almost freely, at least in one direction, so no stiffness is given for the long waves.", "The remaining notes are on the crystal's structure and ground state.", "The ground state's moments on plutonium are the spins alone, without the orbital moments that spin–orbit coupling brings. The real moments on plutonium, and their order, may be quite different, or they may vanish.", "The magnetic order is undecided, since the lowest states are too close to rank with confidence."]}, "run_times": {"this_property": ["r²SCAN+U single point, 2 runs (18 atoms, 3×3×3 k-mesh, spin-polarised): 77 to 90 s each on 4 vCPUs (Intel Xeon).", "r²SCAN+U single point, 12 runs (36 atoms, spin-polarised): from 25 s (3×3×3 k-mesh) to 82 s (18 k-points) on 16 vCPUs, summing to 11 min.", "UppASD, classical Heisenberg Monte Carlo temperature scan with the model's ground state and spin waves (2 spins and 18 couplings per cell, supercells of some thousands of spins): 72 s on 16 vCPUs (AMD EPYC).", "Together these used 3.5 vCPU-hours."]}}